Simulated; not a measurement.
{"what": "The passage of one Sc atom through graphene with a trivacancy.", "series": ["Metals through graphene with a trivacancy (the metal changes)", "Sc through openings in graphene (the opening changes)"], "method": "Plane-wave PAW DFT in our DFT code, with a smooth cutoff about 390 eV, Gaussian smearing of 0.05 eV, a dipole correction and a search for lower electronic states at each minimum and top. Structures, and every value that names no other method, are from r²SCAN+rVV10 on a shifted 2×2 k-mesh, at its own lattice constant. The values of HSE06+rVV10, rev-vdW-DF2, RPBE are single points at those structures, and not their own minima or saddles. HSE06's rVV10 has our DFT code's own fitted damping. RPBE has no dispersion. Each value under energies includes the change that r²SCAN+rVV10 gave on a shifted 4×4 k-mesh. The periodic cell is neutral, with one guest, and the sheet free-standing, with no substrate, metal film or field. Energies are static, with no zero-point or thermal terms, and with collinear spin and no spin–orbit coupling.", "search": "The learned potential PET-MAD-S 1.6 proposed the structures: it dropped the atom on up to ten spots of each face (or of one, where they're alike) and put it at 16 random places in the sheet, all within 2.9 Å of the defect's middle, and relaxed 1 way through, of which 1 had its minima relaxed in DFT. The minima and tops given here were then relaxed in r²SCAN+rVV10, with every atom free and the cell fixed, the tops by a climbing elastic band. The atom was also dropped into the widest channel in r²SCAN+rVV10 itself. The path is the lowest over all those hops, which may be joined through copies by symmetry. Hops that looked far lower than the highest weren't climbed. No path was tried on which the atom stays behind in place of one of the sheet's, so a lower route may exist.", "lab_check": "The barriers are unchecked, as we found no measured one for a metal's passage through a known opening. Against related measurements, mostly on supported sheets or bulk crystals, r²SCAN+rVV10 missed two of our marks. Taking a top under the free atom's energy plus 0.3 eV as passable, it gave 4 of 5 reported outcomes (3 of them inferred with DFT's help), but not the only one that was blocked, Au at bilayer silica. For K on graphene it gave a binding 46% (0.46 eV) stronger, and a height just over 7% lower, than those on graphite, against marks of 25% and 7%. It met our marks on 6 bond lengths in graphene's holes (1.2% off on average; 4 are EXAFS fits of N-doped carbon powders) and on adatoms' sites and magnetism (5 of 6 right, but not Co's site).", "known_errors": "The search can miss a lower path or minimum. A second one, with other random starts and twice the effort, moved 5 of 58 random cases' barriers by over 0.1 eV: one down by 0.4 eV (53%), and four up by 8 to 14%. Another learned potential led DFT to a barrier over 0.1 eV lower in 2 of 27 (by 4 to 5%), and to such a deeper minimum in 1 of 28 (by 7% of its binding). Cells about twice as large moved 10 barriers by 0.05 eV on average (1.5% of their mean, but 45% of the smallest), and their binding energies by up to 7%, though the cases that depend most on the k-mesh weren't among them. In 4 cases VASP, on the same structures, differed by up to 0.02 eV in the barrier (at most 8%) and up to 0.13 eV in the binding energy (29% of that one).", "definitions": "A minimum counts if the guest has pulled none of the sheet's atoms from its place and lies within 3.7 Å of the defect's axis, or else only where no other was found. A landing is the lowest such one that an atom dropped from that side relaxed into, which can lie within the sheet, or at which the proposed paths stopped at over 0.5 Å from the middle on that side, if the way from there has the same top. A barrier is the path's top over that landing, so it leaves out the energy to get away again afterwards. The binding energy is the free atom's and the empty sheet's, less that of the deepest minimum that counts, which needn't lie on the path. A height is over the sheet's middle plane, as that lies about the atom. The solid metal is hcp Sc.", "empty_sheet": {"cell": "C69", "unstrained_lattice_constant_A": 2.455, "faces_are_alike": true, "widest_straight_channel_radius_to_the_nuclei_A": 1.91, "buckling_A": 0.0, "cell_moment_muB": {"r²SCAN+rVV10": 1.0, "HSE06+rVV10": 1.0, "rev-vdW-DF2": 1.0, "RPBE": 1.0}, "about_the_moments": "On the finer k-mesh r²SCAN+rVV10 gives the cell 0.5 μB, so these moments, and the splitting of any levels, come partly from the coarser one.", "work_function_of_the_upper_face_eV": 4.8, "about": "This is the lowest form that was found from starts near the plain cut. One whose atoms have hopped to other sites could be lower.", "largest_move_as_the_opening_relaxed_A": 0.47}, "free_atom_moment_muB": {"r²SCAN+rVV10": 1.0, "HSE06+rVV10": 1.0, "rev-vdW-DF2": 1.0, "RPBE": 1.0}, "outcome": "In r²SCAN+rVV10 the opening holds the atom 5.8 eV more tightly than the perfect sheet does, so getting away costs more than passing.", "energies": {"barrier_from_above_eV": {"r²SCAN+rVV10": 0.08, "HSE06+rVV10": 0.04, "rev-vdW-DF2": 0.12, "RPBE": 0.17}, "binding_energy_eV": {"r²SCAN+rVV10": 7.4, "HSE06+rVV10": 7.16, "rev-vdW-DF2": 6.97, "RPBE": 5.99}, "top_over_the_free_atom_eV": {"r²SCAN+rVV10": -7.32, "HSE06+rVV10": -7.12, "rev-vdW-DF2": -6.85, "RPBE": -5.82}, "deepest_minimum_over_the_solid_metal_eV": {"r²SCAN+rVV10": -3.21}, "top_over_the_solid_metal_eV": {"r²SCAN+rVV10": -3.13}, "deepest_minimum_over_an_adatom_on_the_perfect_sheet_eV": {"r²SCAN+rVV10": -5.85, "HSE06+rVV10": -5.96, "rev-vdW-DF2": -5.42, "RPBE": -5.13}, "top_over_an_adatom_on_the_perfect_sheet_eV": {"r²SCAN+rVV10": -5.77, "HSE06+rVV10": -5.92, "rev-vdW-DF2": -5.31, "RPBE": -4.96}}, "agreement": {"barrier_from_above": "The 4 functionals span 0.13 eV, and agree on the sign.", "binding_energy": "The 4 functionals span 1.41 eV (19% of r²SCAN+rVV10's value), and agree on the sign.", "top_over_the_free_atom": "The 4 functionals span 1.50 eV (20% of r²SCAN+rVV10's value), and agree on the sign."}, "landing_from_above": {"height_A": 0.56, "nearest_neighbours_A": {"C": [2.1, 2.1, 2.13, 2.32, 2.54, 2.56]}, "guest_hirshfeld_moment_muB": 0.06, "guest_bader_charge_e": 1.77, "sheet_bonds_opened": ["C–C from 1.81 to 2.49 Å", "C–C from 1.84 to 2.49 Å"], "largest_move_of_a_sheet_atom_A": 0.47, "cell_moment_muB": {"r²SCAN+rVV10": 1.0, "HSE06+rVV10": 1.0, "rev-vdW-DF2": 0.0, "RPBE": 0.71}, "about_the_moments": "On the finer k-mesh r²SCAN+rVV10 gives the cell 0.66 μB, so these moments, and the splitting of any levels, come partly from the coarser one.", "work_function_of_the_upper_face_eV": 4.22}, "top_of_the_path": {"height_A": -0.0, "nearest_neighbours_A": {"C": [2.07, 2.07, 2.08, 2.28, 2.49, 2.5]}, "guest_hirshfeld_moment_muB": 0.07, "guest_bader_charge_e": 1.77, "sheet_bonds_opened": ["C–C from 1.81 to 2.52 Å", "C–C from 1.84 to 2.52 Å"], "largest_move_of_a_sheet_atom_A": 0.49, "cell_moment_muB": {"r²SCAN+rVV10": 1.0, "HSE06+rVV10": 1.0, "rev-vdW-DF2": 0.0, "RPBE": 0.0}, "about_the_moments": "On the finer k-mesh r²SCAN+rVV10 gives the cell 0.44 μB, so these moments, and the splitting of any levels, come partly from the coarser one.", "work_function_of_the_upper_face_eV": 4.54, "energy_of_bending_the_sheet_alone_eV": 1.74}, "path": {"about": "From above to below, in r²SCAN+rVV10, without the finer mesh. Energies count from the landing from above, and the images' include the smearing's entropy.", "steps": [{"minimum_eV": 0.0, "height_A": 0.56, "nearest_neighbours_A": {"C": [2.1, 2.1, 2.13, 2.32, 2.54, 2.56]}}, {"hop": "climbed", "top_eV": 0.1, "images_height_A": [0.56, 0.43, -0.0, -0.4, -0.56], "images_eV": [0.0, 0.03, 0.1, 0.03, 0.0], "images_cell_moment_muB": [1.0, 1.0, 1.0, 1.0, 1.0]}, {"minimum_eV": 0.0, "height_A": -0.56, "nearest_neighbours_A": {"C": [2.1, 2.1, 2.13, 2.32, 2.54, 2.56]}}], "crosses_this_far_from_the_axis_A": 0.4}, "structures": {"about": "Cartesian positions in Å, from r²SCAN+rVV10, of the guest and of 24 of the sheet's atoms about its way.", "cell": [[14.728, 0.0, 0.0], [-7.364, 12.755, 0.0], [0.0, 0.0, 14.0]], "empty": ["C -1.23 2.19 0.00", "C 0.00 1.60 0.00", "C -1.24 3.63 0.00", "C 2.44 -4.03 0.00", "C 1.39 -1.63 0.00", "C 2.46 -2.60 0.00", "C 2.37 -0.11 0.00", "C 3.69 -0.62 0.00", "C 1.23 2.19 0.00", "C 2.40 1.37 0.00", "C 0.00 4.33 0.00", "C 1.24 3.63 0.00", "C 3.74 -2.02 0.00", "C 3.64 2.16 0.00", "C -3.69 -0.61 0.00", "C -2.44 -4.03 0.00", "C -3.74 -2.02 0.00", "C -2.46 -2.60 0.00", "C -2.38 -0.10 0.00", "C -3.65 2.17 0.00", "C -2.40 1.37 0.00", "C 0.00 -3.87 0.00", "C -1.38 -1.64 0.00", "C 0.00 -2.23 0.00"], "landing_from_above": ["Sc -0.01 -0.43 0.62", "C -1.21 2.29 -0.05", "C 0.00 1.59 -0.07", "C -1.23 3.70 -0.08", "C 2.46 -4.13 0.01", "C 1.26 -2.05 0.17", "C 2.46 -2.71 0.09", "C 2.43 0.15 0.12", "C 3.65 -0.56 0.10", "C 1.20 2.29 -0.06", "C 2.44 1.55 0.02", "C 0.00 4.41 -0.10", "C 1.23 3.70 -0.08", "C 3.69 -1.99 0.10", "C 3.67 2.26 0.00", "C -3.65 -0.55 0.12", "C -2.46 -4.13 -0.01", "C -3.69 -1.98 0.09", "C -2.46 -2.71 0.05", "C -2.43 0.15 0.16", "C -3.68 2.26 0.01", "C -2.44 1.55 0.04", "C 0.00 -4.13 -0.01", "C -1.26 -2.05 0.10", "C 0.00 -2.69 0.06"], "top_of_the_path": ["Sc 0.00 -0.44 0.00", "C -1.21 2.32 0.00", "C 0.00 1.65 0.00", "C -1.23 3.72 0.00", "C 2.46 -4.14 0.00", "C 1.26 -2.08 0.00", "C 2.47 -2.72 0.00", "C 2.43 0.15 0.00", "C 3.64 -0.55 0.00", "C 1.21 2.32 0.00", "C 2.44 1.55 0.00", "C 0.00 4.42 0.00", "C 1.23 3.72 0.00", "C 3.69 -1.98 0.00", "C 3.67 2.26 0.00", "C -3.64 -0.55 0.00", "C -2.46 -4.14 0.00", "C -3.69 -1.98 0.00", "C -2.47 -2.72 0.00", "C -2.43 0.15 0.00", "C -3.68 2.27 0.00", "C -2.44 1.55 0.00", "C 0.00 -4.15 0.00", "C -1.26 -2.09 0.00", "C 0.00 -2.72 0.00"]}, "run_times": ["relaxation with r²SCAN+rVV10 in our DFT code (2 atoms): 4 s on 8 vCPUs (AMD EPYC).", "starting structures, relaxed by the learned potential PET-MAD-S 1.6 (69 atoms): 50 s on 4 vCPUs (AMD EPYC).", "r²SCAN+rVV10 relaxations in our DFT code, with searches for lower electronic states, 22 runs (69 to 70 atoms): 84 to 295 s each on 16 vCPUs (AMD EPYC, Intel Xeon).", "a search for resting places and paths, by the learned potential PET-MAD-S 1.6 (70 atoms): 178 s on 8 vCPUs (AMD EPYC).", "r²SCAN+rVV10 climbing elastic band in our DFT code, with a search for lower electronic states at its top (70 atoms): 731 s on 16 vCPUs (AMD EPYC).", "single points in our DFT code, with searches for lower electronic states, by r²SCAN+rVV10, rev-vdW-DF2, RPBE, 4 runs (1 to 70 atoms): 55 to 450 s each on 16 vCPUs (AMD EPYC).", "HSE06+rVV10 single point in our DFT code, started from r²SCAN+rVV10's, with searches for lower electronic states, 2 runs (70 atoms): 33 to 38 s each on one H100.", "single points in our DFT code, with searches for lower electronic states, by r²SCAN+rVV10 (69 atoms): 291 s on 16 vCPUs (Intel Xeon).", "HSE06+rVV10 single point in our DFT code, started from r²SCAN+rVV10's, with searches for lower electronic states, 2 runs (1 to 69 atoms): 20 to 24 s each on one H200.", "r²SCAN+rVV10 relaxation of the solid metal in our DFT code (2 atoms): 44 s on 8 vCPUs (AMD EPYC)."]}